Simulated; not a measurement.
{"formula": "YPd4Zn8", "space_group": "I4/mmm", "property": "Bader charges", "method": {"name": "r²SCAN, with Bader's analysis of the density", "program": "our DFT code", "known_error": "In our tests on over 100 crystals, our DFT code's and VASP's mean charges of an element differed by 0.01 e in the median, and by about 0.3 e at most, in perchlorates, where our DFT code's match a calculation with all the electrons."}, "notes": ["A Bader charge is not an oxidation state: in a salt it's usually smaller, and in an alloy it also counts how the atoms share the space.", "Our own script averages the atoms' charges, and gives any maximum of the density on a bond between two like atoms of a non-metal or metalloid to those atoms.", "Electrons between the atoms, as in an electride, count as an atom's unless the density has a maximum there."], "structure": {"cell": {"a": 8.675, "c": 5.417}, "sites": [["Y", "2a", 0, 0, 0], ["Pd", "8f", 0.25, 0.25, 0.25], ["Zn", "8i", 0.3484, 0, 0], ["Zn", "8j", 0.2822, 0.5, 0]], "relaxed_in": "r²SCAN", "starting_structure": "a calculated one from the Alexandria database"}, "values": {"mean_charges_e": {"Y": 1.75, "Pd": -0.74, "Zn": 0.15}, "mean_basin_volumes_Å3": {"Y": 15.9, "Pd": 18.3, "Zn": 14.3}}, "ground_state": {"method": "r²SCAN", "program": "our DFT code", "energy_above_hull_meV_per_atom": 59, "magnetic_order": "none"}, "run_times": {"this_property": ["Our DFT code, r²SCAN single point with Bader charges (13 atoms, 500 k-points): 50 s on 4 vCPUs (Intel Xeon)."]}}